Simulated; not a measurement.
{"formula": "ScPdAgAu", "space_group": "I-4m2", "property": "electric field gradients and quadrupole couplings", "method": {"name": "r²SCAN", "program": "our DFT code", "known_error": "These runs use's own PAW data, which differ from the ground state's."}, "notes": ["The gradients are for atoms at rest. Vzz is the tensor's principal value of largest size. A coupling is the size of eQVzz/h, for the isotope's tabulated quadrupole moment Q (Stone, IAEA, INDC(NDS)-0833, 2021).", "Spin–orbit coupling is left out, which can move the gradients at and beside Au. In our tests it moved some heavy elements' by next to nothing, and Bi's in Bi₂Se₃ by over half."], "caution": "Some of these results are doubtful; see the notes after them.", "structure": {"cell": {"a": 4.072, "c": 8.201}, "sites": [["Sc", "2a", 0, 0, 0], ["Pd", "2c", 0, 0.5, 0.25], ["Ag", "2b", 0, 0, 0.5], ["Au", "2d", 0, 0.5, 0.75]], "relaxed_in": "r²SCAN", "starting_structure": "a calculated one from the Alexandria database"}, "values": {"sites": {"Sc": {"Vzz_1e21_V_per_m2": -1.18, "asymmetry": 0.0, "isotope": "45Sc", "quadrupole_coupling_size_MHz": 6.27, "highest_NQR_line_MHz": 1.34}, "Pd": {"Vzz_1e21_V_per_m2": 1.38, "asymmetry": 0.0, "isotope": "105Pd", "quadrupole_coupling_size_MHz": 22.0, "highest_NQR_line_MHz": 6.6}, "Ag": {"Vzz_1e21_V_per_m2": -9.48, "asymmetry": 0.0}, "Au": {"Vzz_1e21_V_per_m2": 2.86, "asymmetry": 0.0, "Vzz_axis": "along c", "isotope": "197Au", "quadrupole_coupling_size_MHz": 37.8, "highest_NQR_line_MHz": 18.9}}}, "ground_state": {"method": "r²SCAN", "program": "our DFT code", "energy_above_hull_meV_per_atom": 62, "magnetic_order": "none"}, "notes_on_the_results": {"notes": ["By Löwdin's projections in our DFT code, Au's d orbitals hold 9.64 electrons, and dxy + dx²−y² − (dxz + dyz)/2 − dz² is +0.01, with z along the axis of Vzz. These counts move charge from anions to cations, so they compare only between sites with like neighbours, and to about 0.03 electron. A positive imbalance makes Vzz more positive, but uneven p orbitals, which aren't counted, often outweigh it.", "The gradient at Pd is what is left of large parts that cancel. In our repeats of gradients over 0.3 × 10²¹ V/m² that passed our other checks, our DFT code's and VASP's sizes differed by over a quarter at 3 of 36 sites of Pd.", "The gradient at Au is less sure than the known error says. Those of linear gold(I) were 11 to 38% too small, and those of square-planar gold(III) up to 1.9 mm/s off, most of all where the measured one is near zero.", "At Sc, Pd and Ag, a coarser mesh of k-points may change the gradient by up to a quarter, or by 0.04 × 10²¹ V/m² where it is small."]}, "run_times": {"this_property": ["Our DFT code, r²SCAN single point with electric field gradients (4 atoms, 16,000 k-points): 2.8 min on 4 vCPUs (Intel Xeon).", "Our DFT code, r²SCAN single point with electric field gradients on a coarser k-mesh as a check (4 atoms, 5,488 k-points): 69 s on 4 vCPUs (Intel Xeon).", "Our DFT code, r²SCAN single point (4 atoms, 3,200 k-points): 31 s on 4 vCPUs (AMD EPYC).", "Together these used 18 vCPU-minutes."]}}